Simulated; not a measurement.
{"formula": "Zr2TiCo3", "space_group": "Imma", "property": "magnetocrystalline anisotropy and orbital moments", "method": {"name": "r²SCAN with spin–orbit coupling, in the projected form, by second variation, summed by tetrahedra, without the spins' canting", "program": "dft", "known_error": "On 20 ferromagnetic metals in our tests, given their measured structures and orders, it had the measured easy direction for 16 and the anisotropy constant within a factor of two for 10, but another order can reverse its sign. r²SCAN has no unique form for spins that can tilt. On 60 random magnets with small cells, in the DFT code but with smearing, older PAW data and coarser k-meshes, the spin–orbit part in its multicollinear form, which we trust less, differed from the projected form's by a median of 21%, and had the other sign for 6."}, "notes": ["The anisotropy is for 0 K, and includes the dipolar energy. We haven't tested the orbital moments against measurements.", "An element's sites are numbered as they come in the structure.", "The remaining notes are on the crystal's structure and ground state.", "r²SCAN puts the magnetic metals Cr, Fe and Co too low in energy beside many of their compounds, so one that has been made can seem unstable, most of all where that element is among its competing phases.", "r²SCAN can give a metal moments that are too large, or that the real one lacks, and can choose the wrong order."], "caution": "Some of these results are doubtful; see the notes after them.", "values": {"anisotropy_constant_MJ_per_m3": 0.044, "anisotropy_energy_meV_per_magnetic_atom": 0.0085, "easy_axis": "c", "hard_axis": "b", "direction_is_clear_of_the_k_point_error": false, "spin_magnetisation_T": 0.36, "orbital_moments_μB": {"spins along c": {"Zr1": -0.007, "Zr2": -0.01, "Ti": -0.018, "Co1": 0.051, "Co2": 0.051}, "spins along a": {"Zr1": -0.009, "Zr2": -0.01, "Ti": -0.016, "Co1": 0.05, "Co2": 0.051}}}, "structure": {"cell": {"a": 4.421, "b": 6.302, "c": 13.342}, "sites": [["Zr", "4e", 0, 0.25, 0.1661], ["Zr", "4e", 0, 0.25, 0.5038], ["Ti", "4e", 0, 0.25, 0.8299], ["Co", "4a", 0, 0, 0], ["Co", "8h", 0, 0.016, 0.6716]], "relaxed_in": "r²SCAN", "starting_structure": "a calculated one from the Alexandria database"}, "ground_state": {"method": "r²SCAN", "program": "dft", "energy_above_hull_meV_per_atom": 32, "magnetic_order": "ferromagnetic"}, "notes_on_the_results": {"notes": ["Spin–orbit coupling is added to the collinear state by second variation. In r²SCAN the spin moments within atomic spheres are Zr1 −0.19, Zr2 −0.19, Ti −0.34, Co1 1.46, Co2 1.48 μB. The magnetic atoms are taken to be those of Co1 and Co2.", "The easiest direction comes out as c. Spins along a cost 0.0085 meV per magnetic atom more, and along b, the hardest, 0.0103. The barrier between the first two is K = 0.044 MJ/m³, to within about 0.026 from the k-points and how they are summed. K is too near its error, so which direction is easier isn't settled.", "In meV per magnetic atom, the energy along a less that along c is made of +0.0079 from spin–orbit coupling in second variation with smearing, +0.0006 from removing the smearing and +0.0001 from the dipolar fields between the atoms (without a sample's shape). Half the change in each element's spin–orbit energy is Zr +0.0045, Ti −0.0027, Co +0.0058. That splits what two elements cause together equally between them, and would add up to the first part if second order were exact.", "Orbital moments are means over a site's atoms, projected on orthogonalised (Löwdin) atomic orbitals, in second variation, and positive where parallel to the atom's spin.", "The anisotropy field 2|K|/M would be 0.311 T and the hardness 0.66, but no field, magnetic hardness or energy product is given as a value, since K's sign isn't settled.", "The dipolar part is summed over the spin density of the run without spin–orbit coupling. It leaves out each atom's field on itself, taking an atom to be all the points that lie nearest to it.", "In its projected form, r²SCAN sees the spin density only along the direction that is being tested, so a tilt of the spins away from that direction has no exchange field. Symmetry lets the spins cant when they lie along some of these directions. The projected form leaves out the energy of that canting, which can exceed the whole anisotropy, and reverse its sign.", "The finest k-mesh has 1,944 points. The directions' energies are summed on it by tetrahedra, which have no smearing but converge more slowly with the k-mesh. The density, the spin and orbital moments and the elements' shares have a Gaussian smearing of 0.1 eV. The PAW data and the cutoff, of 561 eV, are the defaults of the DFT code."]}, "run_times": {"this_property": ["r²SCAN single point (12 atoms, 243 k-points, spin-polarised): 39 s on 8 vCPUs (Intel Xeon).", "NumPy and SciPy, dipolar sum over the spin density: 8 s on 8 vCPUs (Intel Xeon).", "r²SCAN single point with force-theorem magnetic anisotropy, continued from the converged state (12 atoms, 243 k-points, 1,944-point k-mesh for the non-self-consistent bands, spin-polarised): 7.8 min on 8 vCPUs (Intel Xeon).", "Together these used 69 vCPU-minutes."]}}